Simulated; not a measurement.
{"formula": "Ba2Co2As2N", "space_group": "P-1", "property": "Bader charges", "method": {"name": "r²SCAN, with Bader's analysis of the density", "program": "our DFT code", "known_error": "In our tests on over 100 crystals, our DFT code's and VASP's mean charges of an element differed by 0.01 e in the median, and by about 0.3 e at most, in perchlorates, where our DFT code's match a calculation with all the electrons."}, "notes": ["A Bader charge is not an oxidation state: in a salt it's usually smaller, and in an alloy it also counts how the atoms share the space.", "Our own script averages the atoms' charges, and gives any maximum of the density on a bond between two like atoms of a non-metal or metalloid to those atoms.", "Electrons between the atoms, as in an electride, count as an atom's unless the density has a maximum there.", "The remaining notes are on the crystal's structure and ground state.", "r²SCAN can give a metal moments that are too large, or that the real one lacks, and can choose the wrong order.", "r²SCAN puts the magnetic metals Cr, Fe and Co too low in energy beside many of their compounds, so this crystal's energy above the hull may be too high."], "structure": {"cell": {"a": 4.136, "b": 6.161, "c": 6.669, "alpha": 98.41, "beta": 107.58, "gamma": 107.48}, "sites": [["Ba", "2i", 0.248, 0.7967, 0.6925], ["Co", "2i", 0.0666, 0.2689, 0.9256], ["As", "2i", 0.4447, 0.6292, 0.2235], ["N", "1a", 0, 0, 0]], "relaxed_in": "r²SCAN", "starting_structure": "a calculated one from the Alexandria database"}, "values": {"mean_charges_e": {"Ba": 1.31, "Co": 0.4, "As": -1.03, "N": -1.36}, "mean_basin_volumes_Å3": {"Ba": 26.0, "Co": 13.8, "As": 27.8, "N": 14.0}}, "ground_state": {"method": "r²SCAN", "program": "our DFT code", "energy_above_hull_meV_per_atom": 4, "magnetic_order": "antiferromagnetic"}, "notes_on_the_results": {"notes": ["The remaining notes are on the crystal's structure and ground state.", "The crystal's relaxation began in space group C2/m with 7 atoms in the primitive cell, and didn't keep that symmetry."]}, "run_times": {"this_property": ["Our DFT code, r²SCAN single point with Bader charges (14 atoms, 384 k-points, spin-polarised): 2.2 min on 16 vCPUs (AMD EPYC)."]}}